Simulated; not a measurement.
{"property": "how strain changes a point defect's energies", "host": "L1₂ Al3Sc", "formula": "Al3Sc", "defect": "Hf on a site of Al", "symbol": "Hf_Al", "method": "Plane-wave PAW DFT, in a supercell of 108 sites with 6×6×6 k-points, Methfessel–Paxton smearing of 0.2 eV and the defect's own symmetry, at 0 K and without vibrations, dispersion or spin–orbit coupling. It started on that site and was rattled and relaxed, and no other site was searched. PBEsol relaxed the atoms to 0.005 eV/Å without strain, and to 0.01 at each strain of the series. r²SCAN and RPBE each moved the atoms again, without strain. Each method has its own lattice and elastic constants, and its cutoff's middle is 390 eV in PBEsol, 450 eV in r²SCAN and 390 eV in RPBE. Each relaxed cell was searched for lower electronic states of that symmetry. A strained one starts from the unstrained structure and magnetic order, so another form may come lower under strain. Dipoles come from the stress less the perfect supercell's, averaged over the defect's own symmetry.", "known_error": "On about 4×4×4 k-points the main method (PBEsol, or RPBE in Fe, Co and Ni) missed 63 measured volumes of solutes and vacancies in elemental metals by just over 25% of their mean size on average, with every clear sign right, which narrowly fails a mark that was set beforehand. It was worst in iron and for both vacancies that were checked, whose contractions came out about twice the measured ones. No compound was checked. The series' departures from straight lines depend on the k-mesh, and are unsure.", "definitions": "Strain and stress are positive in tension. The conventional cell's a lies along x and its b in the plane of x and y, and tensors are listed as xx, yy, zz, yz, xz and xy. The elastic dipole is minus the formation energy's slope in the strain, with the atoms' chemical potentials fixed. The relaxation volume is that energy's slope in the pressure, where 1 Å³ is 6.24 meV/GPa. It's the crystal's change of volume at a fixed number of sites. An atom's listed neighbours are only its nearest, and may leave out bonds that are over about a tenth longer. Under biaxial strain the crystal is a film on the named plane with a free face, and under uniaxial stress a bar along the named direction with free sides, both by linear elasticity. Slopes are for the printed orientation under each equivalent plane or direction. The series takes at each sign the one that lowers the energy most, as if the defect could turn.", "notes": [], "host_crystal": {"space_group": "Pm-3m", "a_b_c_Å": {"PBEsol": [4.071, 4.071, 4.071], "r²SCAN": [4.086, 4.086, 4.086], "RPBE": [4.138, 4.138, 4.138]}, "volume_per_atom_Å3": {"PBEsol": 16.87, "r²SCAN": 17.06, "RPBE": 17.71}, "bulk_modulus_GPa": {"PBEsol": 92, "r²SCAN": 94, "RPBE": 83}, "elastic_constants_in_PBEsol_GPa": {"C11": 192, "C12": 42, "C44": 78}}, "structure_in_PBEsol": {"point_group_within_0.04_Å": "4/mmm", "in_words": "One Hf has 8 Al at 2.86 Å and 4 Sc at 2.96 Å, and lies on a site of Al, which in the perfect crystal has 12 neighbours at a mean 2.88 Å.", "nearest_atoms_Å": ["Hf 0.00 0.00 0.00", "Al 2.02 -2.02 0.00", "Al 2.02 0.00 -2.02", "Al 2.02 0.00 2.02", "Al -2.02 -2.02 0.00", "Al -2.02 0.00 -2.02", "Al 2.02 2.02 0.00", "Al -2.02 0.00 2.02", "Al -2.02 2.02 0.00", "Sc 0.00 -2.10 -2.10", "Sc 0.00 -2.10 2.10", "Sc 0.00 2.10 -2.10", "Sc 0.00 2.10 2.10"]}, "Bader_charges_and_volumes_in_PBEsol": "Hf +0.21 e and 19.4 Å³; the perfect host's Al -0.36 e and 18.4 Å³; the perfect host's Sc +1.09 e and 12.2 Å³", "elastic_dipole_eV": {"PBEsol": [8.3, 5.6, 5.6, 0.0, 0.0, 0.0], "r²SCAN": [8.6, 6.2, 6.2, 0.0, 0.0, 0.0], "RPBE": [8.2, 5.7, 5.7, 0.0, 0.0, 0.0]}, "relaxation_volume_Å3": {"PBEsol": 11.3, "r²SCAN": 11.9, "RPBE": 12.7}, "slopes_of_the_formation_energy": {"meV_per_%_of_biaxial_strain": {"(0 0 1), (0 1 0)": {"PBEsol": -115, "r²SCAN": -123, "RPBE": -115}, "(1 0 0)": {"PBEsol": -76, "r²SCAN": -88, "RPBE": -80}}, "meV_per_%_of_strain_under_uniaxial_stress": {"[1 0 0]": {"PBEsol": -63, "r²SCAN": -65, "RPBE": -62}, "[0 1 0], [0 0 1]": {"PBEsol": -31, "r²SCAN": -37, "RPBE": -33}}}, "agreement_of_the_methods": "Each of the defect's volumes and slopes has 3 methods. Of the 5 that aren't close to zero, they agree on every sign, and their range is a median 11% of the largest size.", "series_in_PBEsol": {"hydrostatic_pressure": {"volume_change_%": [-1.5, 0.0, 1.5], "pressure_GPa": [1.42, 0.0, -1.33], "defect": {"change_in_formation_energy_meV": [99, 0, -96], "mean_distance_from_Hf_to_its_8_nearest_Al_Å": [2.853, 2.863, 2.873]}}, "biaxial_strain_on_(0 0 1)_unless_another_is_named": {"strain_%": [-2.0, -1.0, 0.0, 1.0, 2.0], "stress_GPa": [-4.75, -2.26, 0.0, 2.05, 3.88], "volume_change_per_unit_strain": 1.56, "defect": {"plane": ["(1 0 0)", "(1 0 0)", null, "(0 0 1)", "(0 0 1)"], "change_in_formation_energy_meV": [136, 72, 0, -119, -243], "mean_distance_from_Hf_to_its_8_nearest_Al_Å": [2.848, 2.856, 2.863, 2.876, 2.888]}}, "uniaxial_stress_along_[1 0 0]_unless_another_is_named": {"strain_%": [-1.0, 0.0, 1.0], "stress_GPa": [-1.79, 0.0, 1.74], "volume_change_per_unit_strain": 0.64, "defect": {"direction": ["[0 1 0]", null, "[1 0 0]"], "change_in_formation_energy_meV": [27, 0, -66], "mean_distance_from_Hf_to_its_8_nearest_Al_Å": [2.86, 2.863, 2.87]}}}, "run_times": ["PBEsol relaxation, in the DFT code (108 atoms): 18 s on 32 vCPUs (AMD EPYC).", "PBEsol relaxation and search for lower states of the perfect supercell, in the DFT code (108 atoms): 32 s on 32 vCPUs (AMD EPYC).", "PBEsol relaxation and search for lower states, in the DFT code (108 atoms): 132 s on 32 vCPUs (AMD EPYC).", "PBEsol relaxations and searches for lower states under strain of the perfect supercell, in the DFT code, 5 runs (108 atoms): 64 to 221 s each on 32 vCPUs (AMD EPYC).", "PBEsol relaxations and searches for lower states under strain, in the DFT code, 3 runs (108 atoms): 474 to 1,550 s each on 32 vCPUs (Intel Xeon).", "r²SCAN relaxation and search for lower states of the perfect supercell, in the DFT code (108 atoms): 53 s on 32 vCPUs (AMD EPYC).", "r²SCAN relaxation and search for lower states, in the DFT code (108 atoms): 987 s on 32 vCPUs (Intel Xeon).", "RPBE relaxation and search for lower states of the perfect supercell, in the DFT code (108 atoms): 46 s on 32 vCPUs (AMD EPYC).", "RPBE relaxation and search for lower states, in the DFT code (108 atoms): 748 s on 32 vCPUs (Intel Xeon)."]}